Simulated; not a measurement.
{"formula": "Be2GeSiAs4", "space_group": "I-4", "property": "point defect", "of": {"defect": "Al on Be's site", "site": ["Be", "2c", 0, 0.5, 0.25]}, "method": {"name": "HSE06 supercell at one k-point, with the atoms held where r²SCAN left them after a search in PBEsol, and corrected for its size", "program": "VASP 6.6.1, with our DFT code for the band gap and the permittivities, and pydefect 0.10.1 for the correction", "known_error": "Twenty donors' levels were 0.13 eV from measured ones on average, but the eight deeper than 0.1 eV were 0.3 off and the worst 1.2."}, "notes": ["Charges from +1 to −1 were calculated, in a supercell of 48 atoms whose images lie 10.0 Å apart. There, at one mean-value k-point, away from Γ, VASP relaxed eleven defect structures with PBEsol, and then, with r²SCAN, the best at each charge that the defect held. A relaxation stops, often at its first step in the second functional, once it is predicted to gain under 4 meV more in the first or 8 meV in the second, and that gain is counted. One that runs out of steps may have up to 50 meV left. The size correction (after Kumagai and Oba) uses a static permittivity of 11.3 to 11.6 by axis. Of two sites it is on the one that is lowest at a charge of +1, by 0.05 eV in PBEsol. Its other charges were started only there, and on another site its levels may differ.", "Only the nearest neighbours are listed, so longer bonds may be left out.", "A shallow level's depth isn't the hybrid's own, since the model takes its mass and permittivity from the study in r²SCAN."], "caution": "Some of these results are doubtful; see the notes after them.", "values": {"host_band_gap_eV": 1.26, "stable_charges": [1, 0], "transition_levels": [{"charges": "+1/0", "above_valence_band_eV": 1.22, "below_conduction_band_eV": 0.03, "kind": "shallow donor"}]}, "structure": {"cell": {"a": 5.367, "c": 10.745}, "sites": [["Be", "2a", 0, 0, 0], ["Be", "2c", 0, 0.5, 0.25], ["Ge", "2b", 0, 0, 0.5], ["Si", "2d", 0, 0.5, 0.75], ["As", "8g", 0.2274, 0.2441, 0.1273]], "relaxed_in": "r²SCAN", "starting_structure": "a calculated one from the Open Quantum Materials Database"}, "ground_state": {"method": "r²SCAN", "program": "our DFT code", "energy_above_hull_meV_per_atom": 0, "magnetic_order": "none"}, "notes_on_the_results": {"notes": ["VASP then ran HSE06 on two of the defect's structures and on the perfect cell, with the atoms held. Those are the states that were stable in r²SCAN or might become so, and the hybrid hasn't tested any other charge. The valence-band top is the perfect cell's highest level, moved by r²SCAN's step from its k-point to the true top, and the gap of 1.3 eV is HSE06's by our DFT code.", "As the Fermi level rises through the gap, the defect's charge goes from +1 to 0. (+1/0) is shallow: no deeper state of its electron was found, and a hydrogen-like model with a calculated band mass of 0.32 free-electron masses binds it by roughly 0.034 eV. No negative state was found to be stable in the gap.", "Counting from the valence-band top, the study from r²SCAN's energies, in the same gap, has (+1/0) shallow, about 0.034 eV from the conduction-band bottom by a hydrogen-like model.", "At a charge of +1, it has 4 As at 2.41 Å, where Be had 4 As at 2.26 Å.", "In HSE06 some of the charge is in a band at a charge of 0, so that state is left out.", "At a charge of −1 the extra electrons spread widely from each of the search's usual starting structures that settled in PBEsol, whose conduction band lies too low. So four distorted starting structures were relaxed again at a k-point where that band lies 0.39 eV higher. None gave a settled structure with those electrons localised in the gap. A DX centre isn't ruled out.", "These further numbers aren't settled. A state at a charge of 0 isn't counted, since some of the charge is in a band. If it is counted, then by HSE06's own states, at +1 and 0, (+1/0) lies 0.10 eV inside the conduction band. The energy of so spread an electron depends on the cell. At its one k-point, the perfect crystal's lowest empty level lies 0.49 eV above the conduction-band bottom, and the electron gains up to 0.14 eV by exchange with itself.", "The remaining notes are on the crystal's structure and ground state.", "At its size, the gap in r²SCAN is typically 20 to 40% too narrow, by our tests, and can be under half the real one."]}, "run_times": {"this_property": ["Our DFT code, r²SCAN single point (8 atoms, 75 k-points): 5 s on 4 vCPUs (AMD EPYC).", "Our DFT code, HSE06 single point with band energies (8 atoms, 5×5×5 k-mesh, bands at 2 k-points): 59 s on 16 vCPUs (AMD EPYC).", "Our DFT code, r²SCAN single point with band energies (8 atoms, 128 k-points, bands at 4 k-points): 10 s on 4 vCPUs (AMD EPYC).", "Our DFT code, r²SCAN DFPT Γ-point phonons, permittivity and Born charges with their ground state (8 atoms, 128 k-points, 432-point k-mesh for the density and further k-points of its own for the field's response): 75 s on 16 vCPUs (AMD EPYC).", "pydefect, finite-size charge corrections, 11 runs: 2 s each on 4 vCPUs (AMD EPYC), summing to 22 s.", "Its runs, timed or not, include those on the perfect crystal, and the semilocal search for the defect's structures."]}}